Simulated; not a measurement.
{"formula": "SrCo6O11", "space_group": "P6_3/mmc", "property": "magnetic ground state among collinear orders", "method": {"name": "r²SCAN+U (U = 2.3 eV on Co)", "program": "dft", "known_error": "On oxides and halides with a U in our tests, it told rightly whether a magnet has a net moment or is an antiferromagnet in 158 of 184, missed measured ordered moments by 0.3 μB on average, and gave an order to 10 of 11 that really have none. Its competing phases and elements may have used one too. Put on one zero, their energies agreed within 0.13 meV per atom in nine of ten, but about one magnetic run in fifty ended in another state."}, "notes": ["The moments are spins alone, and a site's is that within a sphere whose radius is about 0.4 of its atom's shortest bond.", "A label such as Co1 counts that element's sites, in the structure's order.", "In our tests on oxides, the gap in r²SCAN with a U missed measured ones by 0.5 eV on average, and was about as often too wide as too narrow."], "caution": "Some of these results are doubtful; see the notes after them.", "values": {"magnetic_order": "antiferromagnetic", "kind_of_order_is_decided_in_this_method": false, "net_moment_μB_per_formula_unit": 0.0, "site_moments_μB": {"Co1": [2.34, -2.34], "Co3": [1.02, -1.02, 0.98, -0.98], "O1": [0.05, -0.05], "O2": [0.07, -0.07], "O3": 0.0}, "list_of_orders": [{"order": "the ground state's order (spins opposed in 2/3 of the Co3–Co3 pairs at 2.79 Å, 1/3 at 4.84 Å and none at 6.36 Å)", "energy_meV_per_magnetic_atom": -4.4}, {"order": "spins opposed in 1/3 of the Co3–Co3 pairs at 2.79 Å, 2/3 at 4.84 Å and none at 6.36 Å", "energy_meV_per_magnetic_atom": -1.9}, {"order": "parallel spins", "energy_meV_per_magnetic_atom": 0}, {"order": "spins opposed in 1/3 of the Co3–Co3 pairs at 2.79 Å, 1/3 at 4.84 Å and 1/3 at 6.36 Å", "energy_meV_per_magnetic_atom": 0.4}]}, "structure": {"cell": {"a": 5.594, "c": 12.728}, "sites": [["Sr", "2c", "1/3", "2/3", 0.25], ["Co", "2d", "1/3", "2/3", 0.75], ["Co", "4e", 0, 0, 0.1498], ["Co", "6g", 0.5, 0, 0], ["O", "4f", "1/3", "2/3", 0.5781], ["O", "6h", 0.8574, 0.7148, 0.25], ["O", "12k", 0.176, 0.352, 0.0781]], "relaxed_in": "r²SCAN+U (U = 2.3 eV on Co)", "starting_structure": "a calculated one from the Materials Project"}, "ground_state": {"method": "r²SCAN+U", "program": "dft", "energy_above_hull_meV_per_atom": 40}, "notes_on_the_results": {"notes": ["A like structure relaxes to a lower minimum, which may have another magnetic order, so the kind of order isn't decided.", "By their coarse meshes of k-points, the list's energies can be several meV off.", "Another structure of this formula, one from the Materials Project in space group P6_3/mmc, which starts out like the crystal and relaxes to a lower minimum, lies 15 meV per atom below the crystal.", "Spins are opposed in 2/3 of the Co3–Co3 pairs at 2.80 Å and in 1/3 of the Co1–Co3 pairs at 3.57 Å. The spins form (110) layers 1.4 Å apart, two up and two down.", "This is the lowest state found from 31 collinear starts. The list's distances and energies, per magnetic atom, are from rougher runs with fewer k-points, on the structure relaxed from parallel spins. With the two compared states relaxed and with the full k-points, this state lies 4.9 meV per magnetic atom below parallel spins. The list leaves out further states, from +0.8 up. The atoms that count as magnetic here are 2/3 of the Co.", "The electrons with a U may settle in several states, and this is the lowest that a search found in this cell. A run that starts from free atoms' orbitals, with high parallel spins, ends instead in a metal. Before DFT's relaxation, which may have begun from a structure that a learned potential had relaxed, that lies 282 meV per atom above the lowest state that a search of the orbitals finds."]}}